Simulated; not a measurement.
{"formula": "PaCl4", "space_group": "I4_1/amd", "property": "surface energy and band edges", "of": {"face": "(1 0 1)", "termination": "Cl, with Cl at 0.55 Å and 2 Cl at 0.89 Å beneath it as cut"}, "method": {"name": "r²SCAN+rVV10 on a slab", "program": "dft", "known_error": "Magnets with a gap are untested, and on ten faces of other crystals ionisation energies were on average 0.8 eV too low in r²SCAN and 0.4 eV off in HSE06, and up to 1.7 and 1.1 too low."}, "notes": ["The slab was started in the crystal's magnetic order, and no other was tried at the face.", "Its f electrons can settle in other orbitals than the crystal's, which isn't checked directly. In our tests that moved a metal's surface energy by about 0.1 J/m², and made an oxide's far too high.", "The band edges are the crystal's own, and leave out the face's states in the gap.", "The moments are sizes, for each element's outermost atoms, however deep those lie. Each is within a sphere whose radius is about 0.4 of its atom's shortest bond, so a change in that bond at the face changes the value by that alone.", "The cut breaks 4.2 Pa–Cl (2.90 Å) bonds per nm², for the two new faces together.", "The slab's atoms weren't shaken in DFT, so any distortion that orders the orbitals at the face may have been missed. In our tests with a U on six faces whose ions have a choice of orbitals, shaking lowered two surface energies, by 12 and 23%.", "The slab is bare and stoichiometric. A learned potential (PET-OMat) chose its cut and starting positions, from which r²SCAN+rVV10 relaxed it, with its middle held. A reconstruction may have been missed.", "The remaining notes are on the crystal's structure and ground state.", "Few compounds of Pa have been made, so a missing competing phase is likelier than usual.", "A partly filled 5f shell has several states in r²SCAN, and a calculation can end in one that is up to 0.1 eV per atom above the lowest, with another gap and another ranking of the magnetic orders.", "r²SCAN puts the filled 5f levels of protactinium too high and the empty ones too low, so the real gap may be much wider than r²SCAN's, as it was by 1.5 to 2 eV in our tests of three dioxides.", "With spin–orbit coupling a gap in r²SCAN+rVV10 is usually too narrow, so it needn't be nearer the real one than the gap without.", "r²SCAN+rVV10 can choose the wrong magnetic order, or give one to a crystal that really has none."], "caution": "Some of these results are doubtful; see the notes after them.", "structure": {"origin_choice": 2, "cell": {"a": 8.384, "c": 7.481}, "sites": [["Pa", "4a", 0, 0.75, 0.125], ["Cl", "16h", 0, 0.0619, 0.2009]], "relaxed_in": "r²SCAN+rVV10", "starting_structure": "a measured one from the Crystallography Open Database", "slab": {"atoms": 30, "thickness_A": 16.7, "surface_cell": {"a": 7.01, "b": 7.01, "gamma": 106.5}}}, "values": {"surface_energy_J_per_m2": 0.24, "ionisation_energy_eV": 5.87, "electron_affinity_eV": 5.02, "gap_at_face_eV": 0.49, "filled_surface_states_above_valence_top_eV": 0.23, "empty_surface_states_below_conduction_bottom_eV": 0.14, "tensile_surface_stress_averaged_over_directions_N_per_m": 0.3, "outer_atoms_move_out_from_slab_middle_A": {"Cl": 0.39}, "moment_within_spheres_of_topmost_atoms_μB": {"Pa": 0.88}, "their_moment_within_spheres_in_the_crystal_μB": {"Pa": 0.92}}, "ground_state": {"method": "r²SCAN+rVV10", "program": "dft", "energy_above_hull_meV_per_atom": 0, "magnetic_order": "antiferromagnetic"}, "notes_on_the_results": {"notes": ["Those differ slightly, which adds to the error of any difference between the runs, and can by itself fail a check.", "The final run leaves forces of up to 0.26 eV/Å, so the slab isn't fully relaxed.", "The final run lies 0.03 J/m² above the end of the relaxation, so it may be in another state of its spins or orbitals, in which the atoms weren't relaxed.", "A calculation of the band edges in HSE06 failed, since the slab's spins changed in one of its runs.", "The values leave out spin–orbit coupling, which takes the crystal's gap from 0.86 to 0.72 eV, and can move both band edges.", "The remaining notes are on the crystal's structure and ground state.", "The ground state's moments on protactinium are the spins alone, without the orbital moments that spin–orbit coupling brings. The real moments on protactinium, and their order, may be quite different, or they may vanish."]}, "run_times": {"this_property": ["The learned potential PET-OMat, first guess at the structure, which DFT may not use (10 atoms): 7 s on 4 vCPUs (Intel Xeon).", "The learned potential PET-OMat, screening and relaxations of candidate slabs, 3 runs (at most 96 atoms): from 44 s (1 face) to 6.3 min (13 faces) on 16 vCPUs (AMD EPYC), summing to 8.2 min.", "r²SCAN+rVV10 relaxation in a fixed cell, 5 runs (spin-polarised, cell with vacuum): from 33 s (20 atoms, 16 k-points, 5 steps) to 2.9 min (60 atoms, 8 k-points, 6 steps) on 16 vCPUs (AMD EPYC), summing to 8.1 min.", "r²SCAN+rVV10 single point, 8 runs (spin-polarised): from 21 s (20 atoms, 9 k-points, cell with vacuum) to 1.9 min (60 atoms, 12 k-points, cell with vacuum) on 16 vCPUs, summing to 8.1 min.", "r²SCAN+rVV10 single point, 2 runs (10 atoms, spin-polarised): 31 s (112 k-points) and 39 s (144 k-points) on 4 vCPUs (AMD EPYC).", "r²SCAN+rVV10 single point with band energies, 3 runs (spin-polarised, cell with vacuum): from 78 s (30 atoms, 16 k-points, bands at 13 k-points) to 3.1 min (60 atoms, 12 k-points, bands at 14 k-points) on 16 vCPUs, summing to 7.1 min.", "r²SCAN+rVV10 single point with band energies, 2 runs (10 atoms, bands at 1 k-point, spin-polarised): 11 s (3×3×3 k-mesh) and 15 s (4×4×4 k-mesh) on 4 vCPUs (AMD EPYC).", "HSE06 single point with band energies, 2 runs (10 atoms, 3×3×3 k-mesh, bands at 2 k-points, spin-polarised): 62 to 68 s each on 16 vCPUs (AMD EPYC).", "PBEsol+U single point, 2 runs (10 atoms, 2×2×2 k-mesh, spin-polarised): 7 to 9 s each on 4 vCPUs (AMD EPYC).", "PBEsol+U search for the lowest filling of the orbitals (10 atoms, 2×2×2 k-mesh, spin-polarised, light settings): 16 s on 4 vCPUs (AMD EPYC).", "HSE06 single point, with its SCF unconverged, 3 runs (6 k-points, spin-polarised, cell with vacuum): from 3.8 min (30 atoms) to 9.7 min (40 atoms) on 16 vCPUs (AMD EPYC), summing to 20 min.", "HSE06 single point, unfinished (40 atoms, 6 k-points, spin-polarised, cell with vacuum): 5.0 h on 16 vCPUs (AMD EPYC).", "HSE06 single point (20 atoms, 9 k-points, spin-polarised, cell with vacuum): 18 min on 16 vCPUs (AMD EPYC).", "r²SCAN+rVV10 relaxation in a fixed cell (30 atoms, 9 k-points, spin-polarised, cell with vacuum, 5 steps): 11 min on 16 vCPUs (AMD EPYC).", "r²SCAN+rVV10 single point, 2 runs (30 atoms, spin-polarised, cell with vacuum): 5.6 min (6 k-points) and 8.4 min (16 k-points) on 16 vCPUs (AMD EPYC).", "Together these used 106 vCPU-hours.", "These runs were for 3 cuts of its faces together."]}}